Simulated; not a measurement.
{"formula": "Cs2MgNp2S6", "space_group": "C2/m", "property": "electric field gradients and quadrupole couplings", "method": {"name": "r²SCAN+rVV10", "program": "dft", "known_error": "In our tests on 74 crystals, none a known magnet or with a U, 83 quadrupole couplings lay typically 10% from the measured ones, but small ones can be far off, and in four salts with nearly degenerate d orbitals Fe's Mössbauer splittings were mostly 1.6 to 3 times too large."}, "notes": ["The gradients are for atoms at rest. Vzz is the tensor's principal value of largest size. A coupling is the size of eQVzz/h, for the isotope's tabulated quadrupole moment Q (Stone, IAEA, INDC(NDS)-0833, 2021). A site's number counts its element's sites in the structure's order.", "Spin–orbit coupling is left out, which can move the gradients at and beside Np. In our tests it moved some heavy elements' by next to nothing, and Bi's in Bi₂Se₃ by over half.", "The gradients are those of the magnetic state, whose order, uneven filling of the orbitals or slight distortion can give a site a gradient or an asymmetry that the structure's symmetry forbids. Where it makes a site's atoms differ, the largest is given. An NQR line leaves out the hyperfine field of that order, which would split it.", "The remaining notes are on the crystal's structure and ground state.", "A partly filled 5f shell has several states in r²SCAN, and a calculation can end in one that is up to 0.1 eV per atom above the lowest, with another gap and another ranking of the magnetic orders.", "The ground state's moments on neptunium are the spins alone, without the orbital moments that spin–orbit coupling brings. The real moments on neptunium, and their order, may be quite different, or they may vanish.", "r²SCAN puts the filled 5f levels of neptunium too high and the empty ones too low, so the real gap may be much wider than r²SCAN's.", "r²SCAN+rVV10 can choose the wrong magnetic order, or give one to a crystal that really has none."], "caution": "Some of these results are doubtful; see the notes after them.", "values": {"sites": {"Cs": {"Vzz_1e21_V_per_m2": -14.2, "asymmetry": 0.04, "isotope": "133Cs", "quadrupole_coupling_size_MHz": 1.18, "highest_NQR_line_MHz": 0.253}, "Mg": {"Vzz_1e21_V_per_m2": -0.25, "asymmetry": 0.86, "Vzz_axis": "at 13° to its shortest bond (to S)", "isotope": "25Mg", "quadrupole_coupling_size_MHz": 1.21, "highest_NQR_line_MHz": 0.328}, "Np": {"Vzz_1e21_V_per_m2": null}, "S1": {"Vzz_1e21_V_per_m2": 1.01, "asymmetry": 0.05, "isotope": "33S", "quadrupole_coupling_size_MHz": 1.7, "highest_NQR_line_MHz": 0.85}, "S2": {"Vzz_1e21_V_per_m2": 0.99, "asymmetry": 0.03, "isotope": "33S", "quadrupole_coupling_size_MHz": 1.67, "highest_NQR_line_MHz": 0.834}}}, "structure": {"cell": {"a": 6.862, "b": 11.864, "c": 8.456, "beta": 105.34}, "sites": [["Cs", "4g", 0, 0.1647, 0], ["Mg", "2c", 0, 0, 0.5], ["Np", "4h", 0, 0.3336, 0.5], ["S", "4i", 0.272, 0, 0.3253], ["S", "8j", 0.2237, 0.1663, 0.6763]], "relaxed_in": "r²SCAN+rVV10", "starting_structure": "a calculated one from the Alexandria database"}, "ground_state": {"method": "r²SCAN+rVV10", "program": "dft", "energy_above_hull_meV_per_atom": 0, "magnetic_order": "antiferromagnetic"}, "notes_on_the_results": {"notes": ["In 10²¹ V/m², Vzz comes out as +18.5 (asymmetry 0.03) at Np. That isn't given as a value, since the f shell may be partly filled, and this calculation can't be relied on for which of its orbitals are filled.", "Where the asymmetry is near 1, Vzz's sign and axis say little."]}, "run_times": {"this_property": ["r²SCAN+rVV10 single point with electric field gradients (22 atoms, 64 k-points, spin-polarised): 5.6 min on 16 vCPUs (AMD EPYC)."]}}